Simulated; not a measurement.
{"formula": "SrCaSn2Te4", "space_group": "P2/m", "property": "Seebeck coefficient against doping and temperature", "of": {"carriers": "holes"}, "method": {"name": "Boltzmann equation at a constant relaxation time, on r²SCAN's bands with spin–orbit coupling and without rVV10", "program": "The DFT code and BoltzTraP2 26.3.1", "known_error": "In our only tests with gaps over 1 eV in r²SCAN, on three oxides and TiCoSb, whose gaps reach 2.2 eV, it fell short of all 14 measured coefficients, typically by a third."}, "notes": ["Each mass is that of one parabolic band with as many holes and the same conductivity or Seebeck coefficient.", "The values without an axis are for grains of all orientations side by side. In so low a symmetry the axes are the conductivity's principal ones, which are found anew at each doping and temperature.", "While one sign of carrier conducts, the coefficient depends on how the relaxation time changes with energy, and not on its length. The second set of values has scattering in proportion to the density of states, which in doped crystals missed measurements by more, nearly always falling short, and sometimes had the wrong sign.", "Doping only moves the Fermi level in the static crystal's bands, which is crude at 10²¹ per cm³. Phonon drag and polarons are left out, and whether the crystal can be so doped or so heated isn't calculated.", "The remaining notes are on the crystal's structure and ground state.", "The gap in r²SCAN+rVV10 is typically 20 to 30% too narrow, by our tests.", "With spin–orbit coupling a gap in r²SCAN+rVV10 is usually too narrow, so it needn't be nearer the real one than the gap without."], "structure": {"cell": {"a": 7.88, "b": 4.547, "c": 7.949, "beta": 109.26}, "sites": [["Sr", "1a", 0, 0, 0], ["Ca", "1e", 0.5, 0.5, 0], ["Sn", "1f", 0, 0.5, 0.5], ["Sn", "1g", 0.5, 0, 0.5], ["Te", "2m", 0.2555, 0, 0.7471], ["Te", "2n", 0.259, 0.5, 0.2567]], "relaxed_in": "r²SCAN+rVV10", "starting_structure": "a calculated one from the Alexandria database"}, "values": {"net_doping_per_cm3": [1e+18, 1e+19, 1e+20, 1e+21], "seebeck_coefficient_microvolt_per_K": {"300 K": [322, 148, 62, 36], "600 K": [442, 255, 127, 61], "900 K": [535, 344, 187, 85]}, "seebeck_coefficient_with_scattering_by_density_of_states_microvolt_per_K": {"300 K": [261, 89, 5, -12], "600 K": [354, 165, 27, -22], "900 K": [423, 229, 65, -20]}, "seebeck_coefficient_by_axis_microvolt_per_K": {"best conducting": {"300 K": [321, 147, 62, 37], "600 K": [441, 254, 128, 59], "900 K": [534, 343, 187, 81]}, "second": {"300 K": [320, 146, 62, 40], "600 K": [440, 254, 129, 65], "900 K": [536, 345, 190, 88]}, "third": {"300 K": [326, 152, 63, 30], "600 K": [445, 258, 125, 57], "900 K": [535, 343, 184, 88]}}, "conductivity_over_relaxation_time_1e18_per_ohm_m_s": {"300 K": [0.098, 0.9, 6.2, 34], "600 K": [0.078, 0.75, 5.7, 31], "900 K": [0.061, 0.59, 4.9, 28]}, "conductivity_over_relaxation_time_by_axis_1e18_per_ohm_m_s": {"best conducting": {"300 K": [0.12, 1.1, 7.2, 41], "600 K": [0.091, 0.87, 6.7, 37], "900 K": [0.07, 0.68, 5.7, 32]}, "second": {"300 K": [0.11, 0.99, 6.7, 40], "600 K": [0.086, 0.82, 6.2, 36], "900 K": [0.066, 0.64, 5.4, 32]}, "third": {"300 K": [0.07, 0.66, 4.8, 23], "600 K": [0.058, 0.56, 4.4, 21], "900 K": [0.045, 0.44, 3.7, 19]}}, "undoped_seebeck_coefficient_microvolt_per_K": {"600 K": -28, "900 K": -33}, "undoped_seebeck_coefficient_with_scattering_by_density_of_states_microvolt_per_K": {"600 K": 232, "900 K": 193}, "undoped_seebeck_coefficient_by_axis_microvolt_per_K": {"best conducting": {"600 K": -158, "900 K": -117}, "second": {"600 K": -147, "900 K": -104}, "third": {"600 K": 635, "900 K": 337}}, "undoped_conductivity_over_relaxation_time_1e18_per_ohm_m_s": {"600 K": 2.9e-05, "900 K": 0.0026}, "undoped_conductivity_over_relaxation_time_by_axis_1e18_per_ohm_m_s": {"best conducting": {"600 K": 3.8e-05, "900 K": 0.0033}, "second": {"600 K": 3.5e-05, "900 K": 0.0031}, "third": {"600 K": 1.4e-05, "900 K": 0.0013}}, "undoped_carriers_of_each_sign_per_cm3": {"600 K": 180000000000000.0, "900 K": 2.1e+16}, "fermi_level_below_the_valence_band_top_eV": {"300 K": [-0.03, 0.05, 0.21, 0.46], "600 K": [-0.13, 0.0, 0.18, 0.44], "900 K": [-0.27, -0.08, 0.13, 0.41]}, "conductivity_mass_in_electron_masses": {"300 K": [0.29, 0.31, 0.45, 0.82], "600 K": [0.36, 0.38, 0.49, 0.9], "900 K": [0.47, 0.48, 0.58, 1.0]}, "seebeck_mass_in_electron_masses": {"300 K": [0.26, 0.28, 0.46, 1.2], "600 K": [0.33, 0.35, 0.52, 1.0], "900 K": [0.46, 0.48, 0.62, 1.0]}, "highest_power_factor_over_relaxation_time_1e10_W_per_m_K2_s": {"300 K": 5.1, "600 K": 14, "900 K": 23}, "doping_at_that_power_factor_per_cm3": {"300 K": 7e+20, "600 K": 5e+20, "900 K": 5e+20}, "seebeck_coefficient_at_that_power_factor_microvolt_per_K": {"300 K": 43, "600 K": 83, "900 K": 115}, "with_a_coefficient_of_at_least_100_microvolt_per_K": {"highest_power_factor_over_relaxation_time_1e10_W_per_m_K2_s": {"300 K": 2.0, "600 K": 12}, "doping_at_that_power_factor_per_cm3": {"300 K": 2e+19, "600 K": 3e+20}, "seebeck_coefficient_at_that_power_factor_microvolt_per_K": {"300 K": 119, "600 K": 100}}, "gap_of_these_bands_eV": 1.17}, "ground_state": {"method": "r²SCAN+rVV10", "program": "dft", "energy_above_hull_meV_per_atom": 61, "magnetic_order": "none"}, "notes_on_the_results": {"notes": ["The bands have a gap of 1.17 eV, against a gap of 1.37 eV without spin–orbit coupling.", "Within 0.3 eV of their top, the valence bands have maxima at the zone-boundary point k = (0, 0, 0.5) (one valley). Here k is in the reciprocal axes of the conventional cell. Valleys with a barrier of under 15 meV between them count as one. Where two bands cross, the interpolation can make the crossing look like a valley.", "The sums count the calculated bands' states within 1.2 eV of the band edges, with BoltzTraP2's limit on the Fermi function's argument (fd._FD_XMAX) set to 60. For the second set, our script finds the mean squared velocity at each energy in bins of 0.005 meV, on up to eight randomly shifted k-meshes.", "BoltzTraP2 interpolated the bands from 304 k-points that symmetry leaves distinct, and misses further points near the edges by about 1 meV. As a check, the sums were repeated with those further points in the interpolation, with other random shifts. That changes the given tables of Seebeck coefficients and conductivities by 1% or less, with a coefficient's size taken as at least 86 μV/K and at most 500.", "The undoped values hang on the gap, and the coefficient above all on the assumption that electrons and holes have the same relaxation time. At 600 and 900 K the two sets disagree even in its sign, so the bands alone don't settle it. At 600 and 900 K they hold only for a perfect crystal, since a real one's defects can outnumber so few carriers. At 300 K so few carriers cross the gap that they aren't given.", "The highest power factor is sought among the dopings of 10¹⁷ to 10²¹ per cm³ that give the coefficient the carriers' own sign, and leave the Fermi level within 0.5 eV of the gap. At 300 and 600 K its coefficient is under 100 μV/K in size, so the carriers' own conduction of heat would leave a poor thermoelectric."]}, "run_times": {"this_property": ["r²SCAN single point, 2 runs (8 atoms): 8 s (32 k-points) and 15 s (128 k-points) on 4 vCPUs (AMD EPYC).", "r²SCAN single point with band energies, 5 runs (8 atoms, 32 k-points): from 7 s (bands at 15 k-points) to 32 s (bands at 94 k-points) on 4 vCPUs (AMD EPYC), summing to 71 s.", "r²SCAN+SOC single point with band energies, 4 runs (8 atoms, 32 k-points): from 11 s (bands at 46 k-points) to 84 s (bands at 143 k-points) on 16 vCPUs, summing to 2.6 min.", "BoltzTraP2, band interpolation and Boltzmann transport, 2 runs (8 atoms, 9 bands): 32 s (304 irreducible k-points) and 32 s (332 irreducible k-points) on 4 vCPUs (AMD EPYC).", "BoltzTraP2, band interpolation and search for valleys (8 atoms, 9 bands, 304 irreducible k-points): 8 s on 4 vCPUs (AMD EPYC).", "Together these used 53 vCPU-minutes."]}}